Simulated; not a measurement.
{"formula": "NaCoNp2S4", "space_group": "Cmcm", "property": "magnetic ground state among collinear orders", "method": {"name": "r²SCAN", "program": "dft", "known_error": "On compounds of Ce, Yb and the actinides in our tests, it told rightly whether a magnet has a net moment or is an antiferromagnet in 29 of 41, and gave moments to 30 of 43 that have no magnetic order."}, "notes": ["The moments are spins alone, and a site's is that within a sphere whose radius is about 0.4 of its atom's shortest bond.", "A label such as S2 counts that element's sites, in the structure's order.", "A partly filled 5f shell has several states in r²SCAN, and a calculation can end in one that is up to 0.1 eV per atom above the lowest, with another gap and another ranking of the magnetic orders.", "The moments on neptunium are the spins alone, without the orbital moment, which opposes the spin and is usually as large or larger. The real moments on neptunium, and their order, may be quite different, or they may vanish.", "The fillings of the 5f orbitals in these states weren't compared, so some of the difference between them may not be a coupling of the spins.", "r²SCAN puts the filled 5f levels of neptunium too high and the empty ones too low, so the real gap may be much wider than r²SCAN's. Spin–orbit coupling, which is left out, splits the 5f bands of neptunium, and may change the band gap markedly.", "r²SCAN puts the magnetic metals Cr, Fe and Co too low in energy beside many of their compounds, so this crystal's energy above the hull may be too high."], "caution": "Some of these results are doubtful; see the notes after them.", "structure": {"cell": {"a": 3.966, "b": 13.394, "c": 13.922}, "sites": [["Na", "4c", 0, 0.0963, 0.25], ["Co", "4c", 0, 0.8273, 0.25], ["Np", "8f", 0, 0.365, 0.0639], ["S", "4a", 0, 0, 0], ["S", "4c", 0, 0.4339, 0.25], ["S", "8f", 0, 0.27, 0.6177]], "relaxed_in": "r²SCAN", "starting_structure": "a calculated one from the Alexandria database"}, "values": {"magnetic_order": "antiferromagnetic", "kind_of_order_is_decided_in_this_method": true, "net_moment_μB_per_formula_unit": 0.0, "site_moments_μB": {"Co": [1.81, -1.81], "Np": [3.59, -3.59], "S2": [0.05, -0.05], "S3": [0.06, -0.06]}, "list_of_orders": [{"order": "the ground state's order (spins opposed in all of the Co–Np pairs at 3.30 Å, all of the Np–Np pairs at 3.99 Å, none at 4.12 Å, all of the Co–Np pairs at 5.10 Å, none of the Np–Np pairs at 5.19 Å and all at 5.61 Å)", "energy_meV_per_magnetic_atom": -25}, {"order": "spins opposed in none of the Co–Np pairs at 3.30 Å, none of the Np–Np pairs at 3.99 Å, all at 4.12 Å, all of the Co–Np pairs at 5.10 Å, none of the Np–Np pairs at 5.19 Å and none at 5.61 Å", "energy_meV_per_magnetic_atom": -24}, {"order": "spins opposed in all of the Co–Np pairs at 3.30 Å, none of the Np–Np pairs at 3.99 Å, all at 4.12 Å, none of the Co–Np pairs at 5.10 Å, none of the Np–Np pairs at 5.19 Å and none at 5.61 Å", "energy_meV_per_magnetic_atom": -24}, {"order": "parallel spins", "energy_meV_per_magnetic_atom": 0}, {"order": "Co opposed to Np (spins opposed in all of the Co–Np pairs at 3.30 Å, none of the Np–Np pairs at 3.99 Å, none at 4.12 Å, all of the Co–Np pairs at 5.10 Å, none of the Np–Np pairs at 5.19 Å and none at 5.61 Å)", "energy_meV_per_magnetic_atom": 89}]}, "ground_state": {"method": "r²SCAN", "program": "dft", "energy_above_hull_meV_per_atom": 85}, "notes_on_the_results": {"notes": ["By their coarse meshes of k-points, the list's energies can be several meV off.", "Spins are opposed in all of the Co–Np pairs at 3.30 Å and in none of the Co–Co pairs at 3.97 Å. The pairs that S bridges at over 140° are Co–S–Np at 5.07 Å (171°), all opposed; Np–S–Np at 5.18 Å (141°), all parallel; and Np–S–Np at 5.65 Å (180°), all opposed.", "This is the lowest state found from 26 collinear starts. The list's distances and energies, per Co or Np atom, are from rougher runs with fewer k-points, on the structure relaxed from parallel spins. With the two compared states relaxed and with the full k-points, this state lies 23 meV per Co or Np atom below parallel spins. The list leaves out further states, from −21 up. In the list, the states at −25 and 0 are metals.", "Its bands and formation energy have no values with spin–orbit coupling, since the further runs for that didn't find the crystal's gap again, even without the coupling.", "The sizes of their spin moments in μB with the coupling, and in brackets without it, are: Co 1.80 (1.81), Np 3.38 (3.59)."]}}